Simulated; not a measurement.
{"formula": "Ag2CuSiSe4", "space_group": "I-4", "property": "orbital make-up of the electronic states", "method": {"name": "r²SCAN, with Löwdin's projections of the states", "program": "our DFT code", "known_error": "In our tests on 61 crystals, our DFT code and VASP agreed within 0.05 eV on a centre and 1 point on a share nine times in ten, but another choice of orbitals often changes a share by 10 to 60% of itself, and typically moves a centre by 0.1 eV, or by 0.3 for an early metal's d and 0.7 for a metal's p."}, "notes": ["Our DFT code projects the states on free atoms' orbitals, made orthogonal by Löwdin's method, and our own script averages over energy, so counts and shares are approximate.", "A shell's centre is the mean energy of the middle 80% of its filled states, over all its element's atoms, and its marks are the means around their 10% and 90% points. Its count includes its share of the bonds, so a formally empty shell has one too.", "Energies are from the Fermi level, and states are counted down to −12 eV, or −17 for Si 3p and Se 4p. A shell may have gaps between its marks, so its centre is a mean and needn't be a level. Weight in a distant band can pull a mark far out, and the centre too.", "Densities of states are of both spins, and are converged to about 5%, except beside narrow peaks and in dips. Those at the Fermi level are averaged over about 0.1 eV, so beside a steep edge they take in its tail.", "The rest of the states lies in shells that aren't named, such as most elements' outer s, or in no orbital, as between the atoms. Most metals' empty p shells aren't projected on, so their neighbours' counts and shares take in part of that weight.", "These states are calculated without spin–orbit coupling, which would split Se 4p."], "values": {"filled_shells": {"Ag 4d": {"electrons_per_atom": 9.8, "centre_eV": -3.53, "lower_mark_eV": -4.6, "upper_mark_eV": -1.8}, "Cu 3d": {"electrons_per_atom": 9.7, "centre_eV": -2.02, "lower_mark_eV": -3.5, "upper_mark_eV": -0.7}, "Si 3p": {"electrons_per_atom": 2.3, "centre_eV": null, "lower_mark_eV": null, "upper_mark_eV": -1.9}, "Se 4p": {"electrons_per_atom": 4.7, "centre_eV": -3.1, "lower_mark_eV": -5.6, "upper_mark_eV": -0.5}}, "states_at_the_fermi_level_per_eV_per_atom": 0.98, "mean_states_per_eV_per_atom_in_ranges_from_the_fermi_level": {"−1.5 to 0 eV": 0.78, "−0.3 to 0 eV": 0.82, "0 to 0.3 eV": 0.42, "0 to 1.5 eV": 0.085}, "shares_at_the_fermi_level_percent": {"Se 4p": 65, "Cu 3d": 18, "Ag 4d": 13, "Si 3p": 1, "the rest": 4}, "states_at_the_fermi_level_per_eV_per_atom_of_its_element": {"Ag 4d": 0.51, "Cu 3d": 1.4, "Si 3p": 0.051, "Se 4p": 1.26}}, "structure": {"cell": {"a": 5.869, "c": 10.854}, "sites": [["Ag", "2a", 0, 0, 0], ["Ag", "2c", 0, 0.5, 0.25], ["Cu", "2b", 0, 0, 0.5], ["Si", "2d", 0, 0.5, 0.75], ["Se", "8g", 0.2085, 0.2592, 0.6273]], "relaxed_in": "r²SCAN", "starting_structure": "a calculated one from the Alexandria database"}, "ground_state": {"method": "r²SCAN", "program": "our DFT code", "energy_above_hull_meV_per_atom": 24, "magnetic_order": "none"}, "notes_on_the_results": {"notes": ["Part of Si 3p lies far down, among the s bands, which pull its lower mark down to −13.4 eV, and can pull its centre too, which comes out at −6.27 eV, so neither is given as a value.", "Within 1.5 eV of the Fermi level the density of states, per eV and atom and averaged over about 0.1 eV, is highest (1.05) at the lower end of that range. Within 1.5 eV of the Fermi level it is lowest (0.000) at +0.95 eV."]}, "run_times": {"this_property": ["Our DFT code, r²SCAN single point with density of states (8 atoms, 7×7×7 k-mesh, 13×13×13 k-mesh for the density of states): 34 s on 16 vCPUs (AMD EPYC)."]}}